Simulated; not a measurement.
{"material": "amorphous SiO₂/largely crystalline HfO₂ with an oxide layer of 75% Lu and 25% Pm", "family": "dipole layers between amorphous silica and largely crystalline hafnia", "design": {"dopant": "Pm", "codopant": "Lu", "share": 75}, "added_cations_1e14_per_cm2": {"Lu": 5.44, "Pm": 1.81}, "method": "Learned potentials made this structure. NEP89 quenched the two films, and PET-MAD relaxed them, and then, with every mass set to 25 u, melted the middle of the stack at 5000 K, held it at 3200 K for 4.5 ps, cooled it to 1400 K in 9 ps and then to 100 K, and relaxed it. r²SCAN in our DFT code at 500 eV (PAW, Γ point, dipole correction) then relaxed it for up to 12 steps, towards 0.12 eV/Å. Atoms tagged 0 stayed where the potentials put them, and those tagged 2 moved as one body. The undoped stacks' and crystalline oxides' values were calculated beforehand in our DFT code, with the same PAW files. A threshold shift is the vacuum step of a blank, which is the same stack with a layer of HfO₂, less this stack's. The learned potential is poor for open 4f shells, so it melted La in place of Pm, and only the DFT relaxation tells the two apart. There Pm is trivalent, with its 4f electrons held in the core, so their levels are left out of the gap.", "check_against_measurements": "This method missed its check: for six elements, differences between mean shifts were 0.32 V off, where 0.25 was allowed and predicting no change gives 0.44. That supports a large change's direction, and not its size. The other quantities are unchecked. No measured shift was compared for Lu. No measured shift was compared for Pm.", "limits": "There is no silicon channel, gate metal or fixed charge, and the layer was put at the interface by hand. The potentials have no explicit long-range electrostatics. PET-MAD's energies favour large dipoles more than r²SCAN's do, so it probably exaggerates differences between layers. The slab's free faces can set its gap. The melt's height is fixed by an assumed volume for each oxide, which the added thickness mostly repeats.", "note": "This is one small glass. Its step scatters from glass to glass by 0.6 to 1.2 V, depending on the layer, so only the mean of many is a prediction. A state's shares are as our DFT code divides it among the atoms, and another division would give other shares.", "caution": "Some of these results are doubtful; see the notes after them.", "zero_of_the_shifts": "The blank only adds HfO₂ to HfO₂, which should shift nothing, yet its vacuum step lies 0.26 ± 0.05 V from that of the stack with no layer, for an unknown cause. So the zero of these shifts is unsure by about that much, and those from the blank were mostly more negative than the measured ones.", "threshold_shift_of_all_cells_V": {"mean": -0.288, "standard_error": 0.068, "cells": 128, "mean_from_the_stack_with_no_layer": -0.024}, "r2SCAN": {"vacuum_step_hafnia_less_silica_eV": -1.07, "slab_gap_eV": 4.183, "highest_filled_state_shares": {"Si": 0.0, "O": 0.79, "Hf": 0.01, "Lu": 0.19, "Pm": 0.0}, "lowest_empty_state_shares": {"Si": 0.0, "O": 0.45, "Hf": 0.51, "Lu": 0.04, "Pm": 0.0}, "threshold_shift_V": -0.951, "largest_force_left_eV_per_angstrom": 0.128, "dopants": {"Lu": {"effective_coordination_number": 5.79, "oxygen_bond_angstrom": 2.215, "share_of_its_oxygens_on_Si": 0.25, "share_of_its_oxygens_on_Hf": 0.71}, "Pm": {"effective_coordination_number": 5.35, "oxygen_bond_angstrom": 2.416, "share_of_its_oxygens_on_Si": 0.46, "share_of_its_oxygens_on_Hf": 0.46}}, "Si_O_Si_bridges": 43, "oxygens_on_one_Si": 9, "O_O_bonds": 0}, "structure_from_the_learned_potentials": {"cell_angstrom": [10.5, 10.5, 29.0], "elements": "Si O O Si O O Si O O O O O O O O O O O Si Si O Si O O O O Si Si O O Si O O Si Si O Si O Si Si O O O O Si Si O O O O O O O Si Si O O O Si Si Si O O Si O O O Si O O O Si O Hf Hf O Hf O O O Hf O O Hf O O O O O O Hf Hf Hf O O O O Hf O Hf Hf O O Hf Hf O O Hf O Hf Hf O Hf O Hf O Hf O O O O O Hf O O Hf O O O Hf O O O O O O O O O O O Hf O Hf Lu Pm O O O Lu Lu O O Lu O Lu O O O Lu O O O Pm", "tags": "11011001011100100110111101100100010001010000011110010010001101101000101011122212211221222112121122221112122112222112111122112212112121122122111211111111111111111111", "positions_angstrom": [[6.262, 7.889, 12.712], [3.343, 6.794, 9.691], [6.627, 9.704, 5.352], [9.201, 3.958, 11.415], [9.874, 5.431, 11.516], [6.718, 4.893, 7.546], [4.509, 2.993, 8.259], [5.875, 2.988, 9.166], [7.6, 8.615, 7.644], [2.903, 0.292, 12.255], [5.631, 5.82, 10.272], [7.253, 9.955, 9.973], [5.556, 5.339, 5.209], [1.045, 4.351, 5.87], [5.496, 8.195, 9.242], [8.348, 3.036, 8.209], [1.243, 9.675, 5.483], [7.806, 4.573, 10.256], [3.83, 4.048, 14.843], [0.204, 8.68, 6.259], [5.568, 8.251, 14.105], [8.318, 9.845, 11.248], [3.849, 10.174, 9.941], [1.51, 4.606, 10.354], [4.457, 6.346, 7.328], [7.418, 8.911, 12.278], [4.763, 7.219, 10.28], [7.862, 9.688, 6.429], [9.864, 2.401, 6.172], [10.063, 2.955, 10.496], [4.021, 10.445, 8.369], [7.293, 3.114, 5.761], [2.915, 6.08, 5.236], [1.065, 3.11, 9.844], [3.371, 5.82, 8.391], [4.822, 3.277, 6.68], [7.117, 3.914, 8.79], [9.518, 9.138, 10.394], [1.555, 5.878, 6.125], [7.151, 6.061, 10.788], [3.652, 4.265, 8.809], [3.831, 10.454, 5.248], [1.917, 5.953, 7.706], [3.85, 1.557, 8.458], [6.113, 4.17, 6.207], [2.5, 0.307, 10.723], [7.773, 7.237, 9.876], [4.759, 5.254, 14.261], [9.945, 2.102, 18.264], [1.891, 1.73, 6.101], [5.171, 9.845, 7.387], [1.956, 1.838, 10.332], [8.015, 0.734, 6.917], [0.844, 2.901, 6.606], [0.881, 5.988, 11.035], [9.223, 9.119, 5.751], [2.683, 10.059, 7.533], [0.941, 3.118, 8.219], [0.341, 8.726, 9.541], [7.069, 8.562, 9.155], [2.395, 0.167, 6.046], [2.352, 4.705, 14.881], [7.136, 3.673, 15.925], [8.362, 2.306, 6.738], [1.408, 9.746, 10.179], [4.749, 7.971, 5.329], [0.517, 7.113, 5.868], [4.431, 6.442, 5.714], [0.598, 7.16, 9.916], [0.293, 8.938, 7.866], [8.543, 3.364, 12.696], [5.069, 9.499, 5.788], [2.255, 0.199, 19.87], [6.497, 1.999, 19.662], [9.006, 0.272, 18.113], [3.722, 9.08, 21.972], [4.84, 7.332, 22.26], [6.205, 0.329, 23.733], [4.422, 3.897, 16.388], [3.721, 5.586, 21.972], [4.838, 0.331, 22.258], [9.884, 0.079, 16.126], [4.049, 2.509, 14.359], [7.503, 9.074, 23.361], [3.722, 2.083, 21.97], [10.293, 7.389, 20.209], [8.973, 5.578, 21.972], [6.249, 2.075, 21.774], [8.647, 0.325, 23.783], [7.577, 5.443, 17.825], [8.549, 7.329, 17.802], [2.255, 9.079, 23.365], [0.856, 5.771, 19.597], [3.398, 3.833, 23.784], [7.535, 1.719, 17.611], [5.065, 3.859, 20.154], [8.647, 3.823, 23.782], [4.837, 3.834, 22.258], [8.652, 7.327, 23.789], [7.5, 2.074, 23.359], [0.917, 9.198, 16.198], [7.532, 7.332, 19.551], [7.516, 9.291, 17.808], [2.252, 2.081, 23.36], [3.867, 7.324, 18.329], [0.956, 3.832, 23.734], [8.974, 9.074, 21.972], [1.055, 9.03, 19.618], [5.031, 0.3, 20.107], [10.091, 7.326, 22.264], [10.087, 3.826, 22.259], [1.003, 9.07, 21.781], [7.502, 5.576, 23.361], [10.232, 0.21, 19.974], [6.413, 9.114, 19.665], [3.404, 7.334, 23.791], [0.913, 1.935, 19.618], [7.406, 7.351, 16.149], [0.861, 7.291, 15.668], [4.326, 0.29, 16.338], [6.251, 9.073, 21.777], [6.21, 7.327, 23.735], [3.687, 0.376, 18.4], [2.227, 5.296, 18.096], [6.206, 3.83, 23.733], [2.252, 5.582, 23.364], [2.249, 9.283, 17.76], [0.999, 2.075, 21.776], [5.041, 2.007, 18.245], [8.528, 3.606, 17.434], [6.25, 5.577, 21.776], [4.338, 7.318, 16.342], [1.0, 5.575, 21.779], [0.325, 3.859, 20.099], [6.691, 0.526, 14.961], [3.398, 0.333, 23.783], [8.972, 2.074, 21.969], [5.062, 5.656, 18.219], [0.961, 7.326, 23.74], [0.956, 0.331, 23.734], [7.614, 0.316, 19.817], [6.49, 5.464, 19.653], [5.058, 7.344, 20.116], [10.088, 0.326, 22.259], [3.678, 0.43, 14.148], [8.639, 1.543, 14.198], [7.022, 6.426, 12.361], [2.426, 2.159, 18.321], [4.857, 7.812, 11.783], [3.779, 3.824, 18.392], [5.99, 9.096, 16.093], [10.09, 5.902, 18.003], [8.782, 0.547, 12.171], [0.856, 5.236, 16.304], [2.22, 9.563, 14.776], [5.749, 2.032, 16.169], [7.608, 3.682, 19.56], [1.748, 6.519, 12.267], [2.272, 7.365, 19.611], [6.014, 5.647, 16.105], [4.931, 9.083, 18.241], [10.134, 8.85, 18.033], [9.883, 3.797, 16.048], [3.004, 7.081, 14.064]]}, "structure_after_r2SCAN": {"cell_angstrom": [10.5, 10.5, 29.0], "elements": "Si O O Si O O Si O O O O O O O O O O O Si Si O Si O O O O Si Si O O Si O O Si Si O Si O Si Si O O O O Si Si O O O O O O O Si Si O O O Si Si Si O O Si O O O Si O O O Si O Hf Hf O Hf O O O Hf O O Hf O O O O O O Hf Hf Hf O O O O Hf O Hf Hf O O Hf Hf O O Hf O Hf Hf O Hf O Hf O Hf O O O O O Hf O O Hf O O O Hf O O O O O O O O O O O Hf O Hf Lu Pm O O O Lu Lu O O Lu O Lu O O O Lu O O O Pm", "tags": "11011001011100100110111101100100010001010000011110010010001101101000101011122212211221222112121122221112122112222112111122112212112121122122111211111111111111111111", "positions_angstrom": [[6.266, 7.917, 12.596], [3.338, 6.803, 9.67], [6.627, 9.704, 5.352], [9.201, 3.928, 11.396], [9.873, 5.399, 11.497], [6.718, 4.893, 7.546], [4.509, 2.993, 8.259], [5.876, 2.987, 9.161], [7.6, 8.615, 7.644], [2.783, 0.225, 12.239], [5.635, 5.804, 10.242], [7.294, 9.972, 9.925], [5.556, 5.339, 5.209], [1.045, 4.351, 5.87], [5.514, 8.194, 9.212], [8.348, 3.036, 8.209], [1.243, 9.675, 5.483], [7.801, 4.559, 10.252], [4.052, 3.616, 14.458], [0.204, 8.68, 6.259], [5.476, 8.364, 13.92], [8.364, 9.859, 11.194], [3.842, 10.171, 9.941], [1.514, 4.561, 10.337], [4.457, 6.346, 7.328], [7.414, 8.943, 12.201], [4.773, 7.203, 10.217], [7.862, 9.688, 6.429], [9.864, 2.401, 6.172], [10.043, 2.934, 10.461], [4.021, 10.445, 8.369], [7.293, 3.114, 5.761], [2.915, 6.08, 5.236], [1.052, 3.078, 9.835], [3.371, 5.82, 8.391], [4.822, 3.277, 6.68], [7.117, 3.914, 8.79], [9.518, 9.06, 10.37], [1.555, 5.878, 6.125], [7.154, 6.044, 10.764], [3.652, 4.265, 8.809], [3.831, 10.454, 5.248], [1.917, 5.953, 7.706], [3.85, 1.557, 8.458], [6.113, 4.17, 6.207], [2.459, 0.273, 10.701], [7.773, 7.212, 9.848], [4.938, 4.874, 13.906], [10.164, 1.714, 17.943], [1.891, 1.73, 6.101], [5.171, 9.845, 7.387], [1.936, 1.803, 10.306], [8.015, 0.734, 6.917], [0.844, 2.901, 6.606], [0.884, 5.939, 11.007], [9.223, 9.119, 5.751], [2.683, 10.059, 7.533], [0.941, 3.118, 8.219], [0.343, 8.671, 9.523], [7.088, 8.557, 9.151], [2.395, 0.167, 6.046], [2.545, 4.222, 14.495], [7.378, 3.233, 15.584], [8.362, 2.306, 6.738], [1.407, 9.697, 10.131], [4.749, 7.971, 5.329], [0.517, 7.113, 5.868], [4.431, 6.442, 5.714], [0.6, 7.105, 9.884], [0.293, 8.938, 7.866], [8.546, 3.333, 12.672], [5.069, 9.499, 5.788], [2.469, -0.257, 19.552], [6.728, 1.58, 19.315], [9.248, -0.128, 17.759], [3.943, 8.638, 21.617], [5.061, 6.89, 21.906], [6.426, -0.113, 23.378], [4.604, 3.529, 16.032], [3.942, 5.143, 21.618], [5.058, -0.111, 21.903], [10.158, -0.299, 15.848], [4.389, 2.073, 14.037], [7.724, 8.632, 23.007], [3.943, 1.641, 21.616], [10.497, 6.937, 19.84], [9.194, 5.136, 21.618], [6.47, 1.633, 21.42], [8.868, -0.117, 23.428], [7.72, 5.035, 17.444], [8.73, 6.893, 17.44], [2.476, 8.637, 23.01], [1.012, 5.296, 19.217], [3.619, 3.391, 23.43], [7.768, 1.34, 17.342], [5.283, 3.43, 19.806], [8.868, 3.381, 23.427], [5.058, 3.392, 21.904], [8.873, 6.885, 23.434], [7.721, 1.632, 23.004], [1.133, 8.743, 15.867], [7.742, 6.898, 19.192], [7.783, 8.877, 17.513], [2.473, 1.639, 23.006], [4.095, 6.933, 17.985], [1.177, 3.389, 23.38], [9.195, 8.632, 21.617], [1.262, 8.574, 19.254], [5.253, -0.127, 19.76], [10.312, 6.884, 21.909], [10.308, 3.384, 21.904], [1.224, 8.628, 21.426], [7.723, 5.133, 23.007], [10.451, -0.241, 19.583], [6.652, 8.705, 19.341], [3.625, 6.891, 23.436], [1.128, 1.496, 19.275], [7.549, 6.99, 15.797], [1.162, 6.795, 15.412], [4.509, -0.098, 16.034], [6.472, 8.631, 21.422], [6.431, 6.885, 23.38], [3.889, -0.033, 18.087], [2.328, 4.737, 17.733], [6.427, 3.387, 23.378], [2.473, 5.14, 23.01], [2.451, 8.893, 17.417], [1.22, 1.633, 21.422], [5.249, 1.595, 17.915], [8.746, 3.224, 17.138], [6.471, 5.134, 21.422], [4.505, 6.844, 16.015], [1.221, 5.133, 21.424], [0.509, 3.407, 19.779], [7.027, 0.192, 14.818], [3.619, -0.11, 23.428], [9.193, 1.632, 21.614], [5.236, 5.237, 17.893], [1.182, 6.884, 23.385], [1.177, -0.111, 23.379], [7.831, -0.102, 19.513], [6.683, 5.048, 19.307], [5.268, 6.929, 19.771], [10.309, -0.117, 21.904], [3.986, -0.132, 13.863], [8.818, 1.508, 14.108], [7.024, 6.451, 12.33], [2.638, 1.715, 17.993], [4.853, 7.807, 11.706], [3.976, 3.402, 18.047], [6.271, 8.849, 15.868], [10.201, 5.321, 17.63], [8.895, 0.546, 12.077], [1.043, 4.699, 15.929], [2.511, 8.979, 14.484], [5.918, 1.661, 15.846], [7.827, 3.293, 19.224], [1.783, 6.43, 12.213], [2.454, 6.887, 19.178], [6.182, 5.249, 15.752], [5.177, 8.674, 17.89], [10.354, 8.348, 17.656], [10.062, 3.214, 15.644], [3.154, 6.688, 13.949]]}, "notes_on_the_results": {"known_limit": "Where our DFT code holds a lanthanide's 4f shell in the core, it uses pslibrary's PAW files with an added f projector. That projector was set by agreement with VASP, so a repeat in VASP isn't wholly independent. "}, "run_times": ["melt and quench of 2 cells with the learned potential PET-MAD, 64 runs (164 atoms): 2,552 to 5,030 s each on 4 vCPUs (AMD EPYC, Intel Xeon).", "r²SCAN relaxation in our DFT code, 128 runs (164 atoms): 147 to 1,136 s each on 16 vCPUs (AMD EPYC, Intel Xeon).", "HSE06 single point in our DFT code, 4 runs (164 atoms): 464 to 1,301 s each on 16 vCPUs (AMD EPYC, Intel Xeon)."]}